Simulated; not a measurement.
{"formula": "CsVSe2S", "space_group": "P-1", "property": "refractive index and optical absorption", "method": {"name": "r²SCAN+rVV10 by independent particles, moved to HSE06's gap, without excitons, local fields, phonons or spin–orbit coupling", "program": "dft", "known_error": "We have no test on magnets, and in our tests on 54 other crystals with direct gaps over 1.2 eV, it missed the refractive index measured below the gap by 3% on average."}, "notes": ["HSE06 can open a false gap in a magnetic chalcogenide, pnictide or intermetallic compound of V, Cr, Fe, Co or Ni that is really a metal, or make a real gap far too wide: in one of our tests three times the measured one.", "The onsets share the error of HSE06's gap. In our tests on 44 magnetic insulators of 3d metals, HSE06 missed the measured gap, mostly an edge of absorption, by 0.7 eV on average, and was usually too wide.", "The remaining notes are on the crystal's structure and ground state.", "Without a U, the gap in r²SCAN+rVV10 of a compound with moments on an open d shell can be several times too narrow.", "r²SCAN+rVV10 can choose the wrong magnetic order, or give one to a crystal that really has none."], "caution": "Some of these results are doubtful; see the notes after them.", "values": {"refractive_index_at_long_wavelengths": 2.68, "electronic_permittivity": 7.28, "refractive_index_at_589_nm": 3.26, "refractive_index_at_589_nm_by_polarisation": {"at 31° from c": 2.71, "at 5° from b": 3.43, "nearly perpendicular to the bc plane": 3.63}, "birefringence_at_long_wavelengths": 0.752, "birefringence_at_589_nm": 0.923, "abbe_number": null, "onset_of_direct_absorption_at_1_per_μm_eV": 1.6, "onset_above_band_gap_eV": 0.16, "onset_of_direct_absorption_at_10_per_μm_eV": 1.62, "direct_absorption_at_589_nm_per_μm": 6.6, "efficiency_of_an_ideal_solar_cell_0.5_μm_thick_by_direct_absorption_percent": 26.4}, "structure": {"cell": {"a": 6.032, "b": 7.453, "c": 8.091, "alpha": 120.45, "beta": 96.03, "gamma": 106.57}, "sites": [["Cs", "2i", 0.2634, 0.2986, 0.1244], ["V", "2i", 0.2175, 0.9395, 0.5022], ["Se", "2i", 0.1894, 0.6709, 0.5983], ["Se", "2i", 0.3699, 0.8861, 0.2346], ["S", "2i", 0.1829, 0.2675, 0.6791]], "relaxed_in": "r²SCAN+rVV10", "starting_structure": "a guess, made by putting other elements into another crystal's structure, and relaxing or resizing it with learned potentials"}, "ground_state": {"method": "r²SCAN+rVV10", "program": "dft", "energy_above_hull_meV_per_atom": 4, "magnetic_order": "antiferromagnetic"}, "notes_on_the_results": {"notes": ["Every transition is moved up by 1.02 eV, which makes the least direct gap 1.60 eV, as in HSE06. The band gap in HSE06 is 1.44 eV, and without phonons nothing is absorbed between the two. The spectrum's run in the DFT code moved the transitions up by 0.61 eV, and our own script moved them from there to HSE06's direct gap, keeping their dipoles and finding the change in ε₁ by the Kramers–Kronig relation.", "The transition across r²SCAN+rVV10's least direct gap is weak: its Kane energy 2|p|²/m is 0.11 eV, as a mean over polarisations. The first transition at that point whose mean Kane energy is 1 eV or more lies 2.49 eV higher. But absorption is strong just above that gap, so the transition across the least direct gap doesn't describe the edge.", "Some polarisation reaches 1 per μm at 1.60 eV, and at 2.06 eV all of them do, a spread of 0.46 eV. The first polarisation lies at 7° from a and the last at 13° from c, 88° apart.", "Up to 9 eV, the mean ε₂, smoothed by 0.1 eV, has peaks of 3.8 at 1.7 eV, 4.4 at 2.3 eV, 6.5 at 3.4 eV and 7.1 at 5.2 eV.", "Light of 589 nm lies above the direct gap, so the index there is the real part of a complex one, which we haven't tested and which can change fast with the wavelength. The mean index rises by 0.0630 from 656 to 486 nm, for an Abbe number of 35.9, which doesn't count, since the crystal absorbs at or near those wavelengths.", "The mean indices, the absorption, its onsets and the efficiency are from n and k averaged over the three principal polarisations, whose permittivities are the eigenvalues of the complex tensor. The electronic permittivity is the mean of those eigenvalues in the static limit, and so needn't be the mean index squared. At 589 nm the three polarisations have indices of 2.71, 3.45 and 3.62, and coefficients 4πk/λ of 1.9, 3.2 and 15 per μm. The principal polarisations aren't all linear here, so their indices differ from those of linear ones, which give the birefringence. The onsets that are given for single polarisations are for linear ones, which needn't be these. Where the polarisations differ much, a real film or powder can be far from their mean, depending on its grains' size and orientation.", "Sunlight (AM1.5G) offers 31.3 mA/cm² above the band gap of 1.44 eV, of which a film 500 nm thick on a mirror, with no reflection at its front, absorbs 25.3 by direct transitions. With only the radiative loss of a perfect absorber with that gap, a film's efficiency would be 26.4%. That is as uncertain as the absorption near the edge.", "The shift exceeds the gap that it corrects, so the strength of the absorption near the edge is uncertain. Where that absorption is strong, the index is uncertain too, even at long wavelengths. In a magnet one shift for all transitions is crude, and those within an ion's own shell, which colour many such crystals, are missing."]}, "run_times": {"this_property": ["HSE06 single point with band energies (20 atoms, 18 k-points, bands at 9 k-points, spin-polarised): 59 s on 32 vCPUs (Intel Xeon).", "PBEsol+U single point (20 atoms, 6 k-points, spin-polarised): 25 s on 4 vCPUs (Intel Xeon).", "PBEsol+U single point (20 atoms, 6 k-points, spin-polarised): 10 s on 16 vCPUs (Intel Xeon).", "PBEsol+U search for the lowest filling of the orbitals (20 atoms, 6 k-points, spin-polarised, light settings): 8.4 min on 4 vCPUs (Intel Xeon).", "HSE06 single point with band energies (20 atoms, 18 k-points, bands at 9 k-points, spin-polarised): 35 min on 32 vCPUs (Intel Xeon).", "r²SCAN+rVV10 single point with independent-particle optics (20 atoms, 90 k-points, 242 bands, k·p interpolation between the k-points, spin-polarised): 2.8 min on 16 vCPUs (Intel Xeon).", "r²SCAN+rVV10 single point with independent-particle optics (20 atoms, 90 k-points, 1 k-point for the optics, 52 empty bands, spin-polarised): 74 s on 16 vCPUs (Intel Xeon).", "Together these used 21 vCPU-hours.", "Of these, the runs added for an absorption spectrum (methods run: r²SCAN+rVV10) used 64 vCPU-minutes.", "A calculation may also rest on runs that weren't added for it."]}}